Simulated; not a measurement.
{"series": "Core levels after a step on bare TiN(100): TiL₄ dissociates at its bond to L", "what_changes": "the ligand L", "about": "These values are gathered from the members' own records, and the series may have further members that aren't given here. A pair of members is compared in the methods that have both. The methods disagree on it if two put it in opposite orders, each by more than any stated margin, and it's otherwise too close to tell if one is within that margin. Signs are counted likewise. A percentage is null where the mean size is within the margin. Agreement between methods doesn't show that they're right.", "quantities": [{"quantity": "Ti 2p3/2 binding energy from the Fermi level, in eV", "methods_and_checks": ["Plane-wave PAW DFT in VASP 6.6.1, as the difference of total energies with and without a core hole, corrected on a surface for the hole's periodic images. Each functional takes the same structure, which r²SCAN+rVV10 in our DFT code relaxed, mostly from a learned potential's proposal. Each element's binding energies are tied to one measured line, so the functionals' agreement on their size shows little, and it's their changes between members that test them. The runs have a frozen core, and on our test molecules r²SCAN's 2p shifts of Al, Si, P and S were on average 6 to 7% larger than all-electron PySCF's, by up to 0.6 eV, and some metals' were off by as large a share or more. A small shift whose initial- and final-state parts nearly cancel can be off by a larger one. A member with unlike atoms of an element gives the sort that its note names. Unless the quantity names an element, that atom can be of another element from one member to the next, as the one that binds comes first. Outside metals each face has its own zero, its vacuum level, so a change of binding energy between faces includes that of their potentials, and spectra wouldn't show it as it stands. Members can differ in their site and coverage, and their own records have the known errors."], "members": [{"member": "Cl", "note": "2p3/2 of Ti in Cl3Ti, bonded to 3 Cl, and to N and Ti of the surface; its own record has a doubt; its sort is unchecked against measurements. The runs are spin-polarised, and for such a Ti cases with and without spin compare poorly.", "r²SCAN": 453.7, "RPBE": 454.14, "PBEsol": 454.24}, {"member": "OiPr", "note": "2p3/2 of Ti in C9H21O3Ti, bonded to 3 O, and to N of the surface; its own record has a doubt; its sort is unchecked against measurements. The runs are spin-polarised, and for such a Ti cases with and without spin compare poorly.", "r²SCAN": 454.71, "RPBE": 454.78, "PBEsol": 454.8}], "agreement": {"margin": 0.1, "all methods": {"on_each_member's_sign": {"agree": 2, "disagree": 0}, "on_each_pair's_order": {"agree": 1, "disagree": 0}}, "RPBE against r²SCAN": {"on_each_member's_sign": {"agree": 2, "disagree": 0}, "on_each_pair's_order": {"agree": 1, "disagree": 0}, "mean_difference": 0.255, "mean_absolute_difference_as_percent_of_the_mean_size": 0.1, "mean_absolute_difference_in_changes_between_members_as_percent_of_their_mean_size": 36.6}, "PBEsol against r²SCAN": {"on_each_member's_sign": {"agree": 2, "disagree": 0}, "on_each_pair's_order": {"agree": 1, "disagree": 0}, "mean_difference": 0.315, "mean_absolute_difference_as_percent_of_the_mean_size": 0.1, "mean_absolute_difference_in_changes_between_members_as_percent_of_their_mean_size": 44.6}}}]}